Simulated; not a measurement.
{"title": "SnCl₂(g) → SnCl₂*, at the two atoms of one dimer (bare Ge and bare Ge) on Ge(001)-2×1", "sort": "addition to dangling bonds", "process": "epitaxy on Ge from the vapour, or its doping, pretreatment or contamination", "equation": "SnCl₂(g) → SnCl₂*", "surface": "Ge(001)-2×1: rows of dimers, eight to a cell. It is clean. The site is the two atoms of one dimer (Ge and Ge), which are bare. In the equation, * marks a group on the surface.", "molecules": ["tin dichloride"], "series": [{"series": "addition to dangling bonds, as the reaction changes (crystal: Ge; face: (001)-2×1; cover of the other sites: none; at the two atoms of one dimer (bare Ge and bare Ge))", "what_changes": "the reaction", "here": "SnCl₂(g) → SnCl₂*"}, {"series": "addition to dangling bonds, as the crystal changes (reaction: SnCl₂(g) → SnCl₂*; face: (001)-2×1; cover of the other sites: none; site: the two atoms of one dimer)", "what_changes": "the crystal", "here": "Ge, at the two atoms of one dimer (bare Ge and bare Ge)"}, {"series": "addition to dangling bonds, as the cover of the other sites changes (reaction: SnCl₂(g) → SnCl₂*; crystal: Ge; face: (001)-2×1; at the two atoms of one dimer (bare Ge and bare Ge))", "what_changes": "the cover of the other sites", "here": "none"}, {"series": "addition to dangling bonds, as the site changes (reaction: SnCl₂(g) → SnCl₂*; crystal: Ge; face: (001)-2×1; cover of the other sites: none)", "what_changes": "the site", "here": "at the two atoms of one dimer (bare Ge and bare Ge)"}], "method": {"slab": "The slab has 7 atomic layers, and was built at the bulk's r²SCAN+rVV10 lattice constants. Its lowest two layers are held, as is the underside's ending of H. The top's reconstruction and cover were chosen, and weren't tested against others. For this record DFT relaxed all but the 64 held atoms of the slab's 144 (Ge₁₁₂H₃₂), in a periodic cell of 16.00 by 16.00 Å at 90° (2.56 nm²) that is 27.5 Å high.", "dft": "Plane-wave PAW DFT in our DFT code, with a cutoff of 510 eV (around which the plane waves fade out), the single k-point (0.25, 0.25), Gaussian smearing of 0.02 eV and a dipole correction. Each gas is one molecule in a box, at the same cutoff. Structures were converged on r²SCAN+rVV10's own forces, to 0.03 eV/Å unless a doubt says otherwise, by our optimiser, in which a learned potential only chooses the next point. Each energy is then a single point with a search for lower electronic states, magnetic ones included. The values in HSE06-D3(BJ), rev-vdW-DF2 and RPBE are such single points on r²SCAN+rVV10's structures, and not those methods' own minima or saddles. RPBE has no dispersion term, so can put a state that dispersion binds, as it does a large adsorbed molecule, far too high.", "search": "Paths were searched with the potential PET-MAD (PET-MAD-S 1.6, learned from r²SCAN without spin), with D3(BJ) added. From 1 choice of reacting atoms it relaxed 100 poses with the bonds half made, tried to climb from 11 of them to saddles, and drove the bonds from 26 other starts, and found 24 paths, repeats included. One of the lowest paths was then tried in DFT. A lower path, or another reaction altogether, may exist. Any barrier between the gas and the path's start wasn't searched for in DFT.", "zero_point_terms": "They are harmonic, from the vibrations of 9 atoms at and around the reacting bonds, with all the others held. Each is for r²SCAN+rVV10's own states, and needn't suit a method whose value is between others."}, "known_errors": ["This sort of step missed our check against measurements. Against the measured activation energy of acetylene's sticking on Si(001), with zero-point terms added and the lowest of our mechanisms, r²SCAN+rVV10 was 0.50 eV too low (311% of its size). On the same structures the error was 0.48 eV (302%) in HSE06-D3(BJ), 0.41 eV (255%) in rev-vdW-DF2, 0.01 eV (6%) in RPBE. An apparent activation energy of sticking is only a rough measure of the saddle's energy from the gas.", "In 94 random steps of this kind, a second search with two to four times the tries found a path more than 0.1 eV lower, or one with no barrier, in 6, where barriers averaged 1.0 eV. Six slower ones hadn't ended, and neither search can find a mechanism that wasn't among its routes.", "On our structures, mostly of non-metals, VASP's single points repeated 133 of r²SCAN+rVV10's barriers to 0.008 eV on average (1% of their mean size), and 159 reaction energies to 0.012 eV (1%). A finer k-mesh moved such values by under 0.01 eV on average (under 1%), and by 0.17 eV at most.", "Energies are electronic ones, extrapolated to no smearing, with no zero-point, thermal or entropy terms and no spin–orbit coupling. They hold for this slab and coverage, and the slab's size wasn't varied for this case."], "reacting_bonds": {"site_and_mechanism": "the Sn atom bridges the two sites", "bonds_to_form": ["Sn145–Ge11", "Sn145–Ge12"]}, "outcome": "No barrier was found along this path. DFT followed it downhill to the reacted state. It starts 0.19 eV below the reactants apart, with the gas's nearest atom 4.2 Å from one of the surface's. The gas can also stay whole, as the adsorbed complex, and the barrier from that is unknown.", "values": [{"quantity": "barrier from the path's start to its end", "definition": "No saddle was found, in r²SCAN+rVV10. The other methods didn't test that.", "eV": {"r²SCAN+rVV10": 0.0}}, {"quantity": "adsorption energy, with a bond of the step's already formed", "definition": "The energy of the adsorbed complex less that of the reactants apart. In that state Ge11–Sn145 formed already, so the step has begun. Only places near the reacting sites were searched.", "eV": {"r²SCAN+rVV10": -0.97, "HSE06-D3(BJ)": -1.09, "rev-vdW-DF2": -0.83, "RPBE": 0.02}, "agreement": "The slab's 3 methods with dispersion agree on the sign, and span 0.26 eV, or 27% of r²SCAN+rVV10's value.", "zero_point_term_to_add_eV": {"r²SCAN+rVV10": 0.02}}, {"quantity": "reaction energy", "definition": "The energy of the path's end less that of the reactants apart. It's negative where the step releases energy. The product is the minimum in which this path ends, and may not be the lowest.", "eV": {"r²SCAN+rVV10": -1.16, "HSE06-D3(BJ)": -1.23, "rev-vdW-DF2": -0.8, "RPBE": -0.28}, "agreement": "The slab's 3 methods with dispersion agree on the sign, and span 0.43 eV, or 37% of r²SCAN+rVV10's value. RPBE, without dispersion, has the same sign as r²SCAN+rVV10.", "zero_point_term_to_add_eV": {"r²SCAN+rVV10": 0.03}}], "states": {"about": "All of these are r²SCAN+rVV10's, unless a key names another method. An atom's number is its place in the cell, and a bonded neighbour is any atom within about 1.3 times the sum of the covalent radii, which at a saddle can be a mere contact. Energies count from the surface before the step, with any arriving gas far away. Bader's charges are left out where their basins were doubtful, and on a slab with covalent bonds between like atoms, where their signs can mislead. Löwdin's are on another scale, and are too positive by the electrons that their orbitals miss, as their mean shows. A slab's gap and edges are those of the whole thin slab at its k-points, surface states and underside included, so they aren't the material's own. Those points omit Γ, so they can overstate even the slab's gap, and serve only to compare states. Where a molecule has no bound empty level, its LUMO is a state of its box. The dipole is the whole cell's, and is positive where its positive end is on top.", "in_order": [{"state": "the surface before the step", "is": "a minimum", "bonded_neighbours_Å": {"Ge11": "Ge27 2.44, Ge23 2.44, Ge12 2.53", "Ge12": "Ge24 2.53, Ge28 2.53, Ge11 2.53"}, "loewdin_charges_e": {"Ge11": 0.2, "Ge12": -0.09, "mean of all atoms": 0.03}, "gap_eV": {"r²SCAN+rVV10": 0.72, "HSE06-D3(BJ)": 1.07}, "band_edges_from_the_vacuum_eV": {"r²SCAN+rVV10": {"highest_filled": -5.14, "lowest_empty": -4.41}, "HSE06-D3(BJ)": {"highest_filled": -5.23, "lowest_empty": -4.15}}, "dipole_e_Å": -0.1}, {"state": "the arriving gas", "is": "a molecule of SnCl₂", "bonded_neighbours_Å": {"Sn145": "Cl146 2.37, Cl147 2.37"}, "loewdin_charges_e": {"Sn145": 0.79, "mean of all atoms": 0.04}, "homo_lumo_gap_eV": {"r²SCAN+rVV10": 3.53, "HSE06-D3(BJ)": 4.16}}, {"state": "the adsorbed complex", "is": "a minimum off the path, the lowest that was found with the gas whole, which may lie at another site", "energy_eV": -0.97, "lengths_Å": {"Sn145–Ge11": 2.75, "Sn145–Ge27": 3.88}, "bonded_neighbours_Å": {"Ge11": "Ge27 2.47, Ge23 2.47, Ge12 2.56, Sn145 2.75", "Ge27": "Ge11 2.47, Ge42 2.48, Ge43 2.49, Ge15 2.51", "Sn145": "Cl146 2.39, Cl147 2.39, Ge11 2.75"}, "loewdin_charges_e": {"Ge11": -0.01, "Ge27": 0.03, "Sn145": 0.76, "mean of all atoms": 0.03}, "gap_eV": {"r²SCAN+rVV10": 0.53, "HSE06-D3(BJ)": 0.77}, "dipole_e_Å": -0.18}, {"state": "the path's start", "is": "no minimum, but the point from which DFT's free relaxation began, as the potential's search placed it", "energy_eV": -0.19, "lengths_Å": {"Sn145–Ge11": 4.5, "Sn145–Ge12": 4.19}}, {"state": "the path's end", "is": "a minimum", "energy_eV": -1.16, "lengths_Å": {"Sn145–Ge11": 2.7, "Sn145–Ge12": 2.67}, "bonded_neighbours_Å": {"Ge11": "Ge23 2.45, Ge27 2.45, Ge12 2.60, Sn145 2.70", "Ge12": "Ge24 2.46, Ge28 2.46, Ge11 2.60, Sn145 2.67", "Sn145": "Cl146 2.36, Cl147 2.37, Ge12 2.67, Ge11 2.70"}, "loewdin_charges_e": {"Ge11": -0.03, "Ge12": -0.1, "Sn145": 0.79, "mean of all atoms": 0.03}, "gap_eV": {"r²SCAN+rVV10": 0.79, "HSE06-D3(BJ)": 1.14}, "dipole_e_Å": -0.64}]}, "structures": {"about": "Positions in Å of the reacting groups and the atoms that hold them, with the vacuum along +z. The slab is periodic in its plane, so two bonded atoms may be printed a cell apart. The minima and saddles are r²SCAN+rVV10's.", "the path's start": "Ge11 8.98 8.00 14.90; Ge12 11.36 8.01 15.75; Ge23 8.08 5.87 14.12; Ge24 11.92 6.14 14.14; Ge27 8.08 10.14 14.12; Ge28 11.92 9.88 14.13; Sn145 9.28 8.07 19.39; Cl146 10.98 7.60 20.98; Cl147 8.38 9.98 20.48", "the path's end": "Ge11 8.73 8.00 15.06; Ge12 11.31 7.99 15.37; Ge23 8.08 5.84 14.10; Ge24 11.92 6.00 14.06; Ge27 8.08 10.17 14.11; Ge28 11.93 9.99 14.08; Sn145 9.76 8.04 17.55; Cl146 10.20 6.33 19.12; Cl147 10.18 10.08 18.67"}, "run_times": ["relaxations with the learned potential PET-MAD and D3(BJ) (144 atoms): 27 s on 8 vCPUs (AMD EPYC).", "r²SCAN+rVV10 relaxation in our DFT code, with the learned potential PET-MAD choosing the steps, 5 runs (144 to 147 atoms): 70 to 565 s each on 16 vCPUs (AMD EPYC, Intel Xeon).", "r²SCAN+rVV10 single point in our DFT code, with a search for lower electronic states, 7 runs (144 to 147 atoms): 153 to 724 s each on 16 vCPUs (AMD EPYC, Intel Xeon).", "search for the step's paths with the learned potential PET-MAD and D3(BJ) (147 atoms): 3,773 s on 16 vCPUs (AMD EPYC).", "r²SCAN+rVV10 relaxation of a molecule in our DFT code, with the learned potential PET-MAD choosing the steps (3 atoms): 27 s on 8 vCPUs (AMD EPYC 9755).", "r²SCAN+rVV10 single point of a molecule in our DFT code, with a search for lower electronic states (3 atoms): 41 s on 8 vCPUs (Intel Xeon).", "r²SCAN+rVV10 search for saddles and their ends in our DFT code, with the learned potential PET-MAD choosing the steps (147 atoms): 1,658 s on 16 vCPUs (Intel Xeon).", "rev-vdW-DF2 single point of a molecule in our DFT code, with a search for lower electronic states (3 atoms): 28 s on 8 vCPUs (Intel Xeon).", "RPBE single point of a molecule in our DFT code, with a search for lower electronic states (3 atoms): 9 s on 8 vCPUs (Intel Xeon).", "HSE06-D3(BJ) single point of a molecule in our DFT code, with a search for lower electronic states (3 atoms): 26 s on 8 vCPUs (Intel Xeon).", "rev-vdW-DF2 single point in our DFT code, with a search for lower electronic states (144 atoms): 159 s on 16 vCPUs (AMD EPYC).", "RPBE single point in our DFT code, with a search for lower electronic states (144 atoms): 130 s on 16 vCPUs (AMD EPYC).", "HSE06-D3(BJ) single point in our DFT code, with a search for lower electronic states (144 atoms): 44 s on one H200.", "rev-vdW-DF2 single points on 2 structures in our DFT code, with a search for lower electronic states (147 atoms): 554 s on 16 vCPUs (Intel Xeon 6975P-C).", "RPBE single points on 2 structures in our DFT code, with a search for lower electronic states (147 atoms): 361 s on 16 vCPUs (AMD EPYC).", "HSE06-D3(BJ) single points on 2 structures in our DFT code, with a search for lower electronic states (147 atoms): 81 s on one H100.", "r²SCAN+rVV10 force constants by finite differences in our DFT code, 3 runs (144 to 147 atoms): 1,263 to 2,489 s each on 16 vCPUs (AMD EPYC).", "r²SCAN+rVV10 force constants by finite differences in our DFT code (3 atoms): 81 s on 8 vCPUs (Intel Xeon)."]}